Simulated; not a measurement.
{"formula": "CdGaAsS", "space_group": "R3m", "property": "point defect", "of": {"defect": "As vacancy"}, "method": {"name": "HSE06 supercell at one k-point, with the atoms held where r²SCAN left them after a search in PBEsol, and corrected for its size", "program": "VASP 6.6.1, with our DFT code for the band gap and the permittivities, and pydefect 0.10.1 for the correction", "known_error": "Seven anion vacancies' levels were 0.5 eV from measured ones on average."}, "notes": ["Charges from +3 to −3 were calculated, in a supercell of 48 atoms whose images lie 10.8 Å apart. There, at one mean-value k-point, away from Γ, VASP relaxed 20 defect structures with PBEsol, and then, with r²SCAN, the best at each charge that the defect held. A relaxation stops, often at its first step in the second functional, once it is predicted to gain under 4 meV more in the first or 8 meV in the second, and that gain is counted. One that runs out of steps may have up to 50 meV left. The size correction (after Kumagai and Oba) uses a static permittivity of 11.3 to 11.7 by axis.", "Only the nearest neighbours are listed, so longer bonds may be left out."], "caution": "Some of these results are doubtful; see the notes after them.", "structure": {"cell": {"a": 4.05, "c": 20.212}, "sites": [["Cd", "3a", 0, 0, 0], ["Ga", "3a", 0, 0, 0.4996], ["As", "3a", 0, 0, 0.8709], ["S", "3a", 0, 0, 0.3844]], "relaxed_in": "r²SCAN", "starting_structure": "a calculated one, made by putting other elements into a structure from the Materials Project or the Crystallography Open Database and relaxing it with the learned potential PET-OMat"}, "values": {"host_band_gap_eV": 1.39, "stable_charges": [3, 1, 0, -1], "further_charges_may_be_stable": true, "transition_levels": [{"charges": "+3/+1", "above_valence_band_eV": 0.55, "below_conduction_band_eV": 0.84}, {"charges": "+1/0", "above_valence_band_eV": 1.07, "below_conduction_band_eV": 0.32}, {"charges": "0/-1", "above_valence_band_eV": 1.23, "below_conduction_band_eV": 0.16}]}, "ground_state": {"method": "r²SCAN", "program": "our DFT code", "energy_above_hull_meV_per_atom": 12, "magnetic_order": "none"}, "notes_on_the_results": {"notes": ["VASP then ran HSE06 on seven of the defect's structures and on the perfect cell, with the atoms held. Those are the states that were stable in r²SCAN or might become so, and the hybrid hasn't tested any other charge. The valence-band top is the perfect cell's highest level, moved by r²SCAN's step from its k-point to the true top, and the gap of 1.4 eV is HSE06's by our DFT code.", "As the Fermi level rises through the gap, the defect's charge goes from +3 to +1, then 0, then −1. (+3/+1) lies 0.55 eV above the valence-band top and 0.84 eV below the conduction-band bottom. It takes more than one electron at once (negative U), and there the charge +2 lies 0.36 eV higher. (+1/0) lies 1.07 eV above the valence-band top and 0.32 eV below the conduction-band bottom. (0/−1) lies 1.23 eV above the valence-band top and 0.16 eV below the conduction-band bottom.", "Counting from the valence-band top, the study from r²SCAN's energies, in the same gap, has (+3/+1) at 0.39 eV; (+1/0) at 0.91 eV; (0/−1) at 1.18 eV.", "At a charge of +3, its 3 nearest Ga (at first 2.46 Å away) move about 0.6 Å outwards, and its nearest Cd (at first 2.61 Å away) moves about 0.75 Å outwards. At a charge of +1, its 3 nearest Ga (at first 2.46 Å away) move by up to 0.5 Å outwards and 0.3 Å inwards, and its nearest Cd (at first 2.61 Å away) moves about 0.7 Å inwards. At a charge of 0, with one unpaired electron and 50% of the atoms' spin on two Ga, one Cd atom nearby moves 1.2 Å towards the site, and then has 3 S at 2.84 to 3.11 Å and 2 Ga at 2.92 Å. At a charge of −1, one Ga atom nearby moves 1.0 Å towards the site, and then has 1 S at 2.42 Å, 2 Ga at 2.75 Å and 2 As at 2.79 Å.", "The study in r²SCAN has these doubts, which the hybrid hasn't tested. With the Fermi level at the valence-band top, S on As's site and a distant vacancy of S together cost 1.0 eV less, so there this vacancy may turn into such a pair.", "The charge 0 is stable by only 0.08 eV, which is within this method's error, so it may not be stable at all.", "The remaining notes are on the crystal's structure and ground state.", "At its size, the gap in r²SCAN is typically 20 to 40% too narrow, by our tests, and can be under half the real one."]}, "run_times": {"this_property": ["Our DFT code, r²SCAN single point (4 atoms, 108 k-points): 4 s on 4 vCPUs (AMD EPYC 9R45).", "Our DFT code, HSE06 single point with band energies (4 atoms, 196 k-points, bands at 2 k-points): 58 s on 16 vCPUs (Intel Xeon).", "Our DFT code, r²SCAN single point with band energies (4 atoms, 196 k-points, bands at 4 k-points): 4 s on 4 vCPUs (AMD EPYC).", "Our DFT code, r²SCAN DFPT Γ-point phonons, permittivity and Born charges with their ground state (4 atoms, 256 k-points, further k-points of its own for the field's response): 25 s on 16 vCPUs (AMD EPYC).", "pydefect, finite-size charge corrections, 29 runs: 1 to 2 s each on 4 vCPUs, summing to 36 s.", "Its runs, timed or not, include those on the perfect crystal, and the semilocal search for the defect's structures."]}}